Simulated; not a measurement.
{"formula": "KCe2N3", "space_group": "P6_3/mmc", "property": "electric field gradients and quadrupole couplings", "method": {"name": "r²SCAN", "program": "dft", "known_error": "In our tests on 74 crystals, 83 quadrupole couplings of various elements lay typically 10% from the measured ones, and within 25% four times in five, though small ones can be far off."}, "notes": ["The gradients are for atoms at rest. Vzz is the tensor's principal value of largest size. A coupling is the size of eQVzz/h, for the isotope's tabulated quadrupole moment Q (Stone, IAEA, INDC(NDS)-0833, 2021). A site's number counts its element's sites in the structure's order.", "Spin–orbit coupling is left out, which can move the gradients at and beside Ce. In our tests it moved some heavy elements' by next to nothing, and Bi's in Bi₂Se₃ by over half.", "The remaining notes are on the crystal's structure and ground state.", "The gap in r²SCAN is typically 20 to 30% too narrow, by our tests."], "values": {"sites": {"K": {"Vzz_1e21_V_per_m2": -4.37, "asymmetry": 0.0, "isotope": "39K", "quadrupole_coupling_size_MHz": 6.37, "highest_NQR_line_MHz": 3.18}, "Ce": {"Vzz_1e21_V_per_m2": 21.5, "asymmetry": 0.0}, "N1": {"Vzz_1e21_V_per_m2": -0.58, "asymmetry": 0.0, "Vzz_axis": "along c", "isotope": "14N", "quadrupole_coupling_size_MHz": 0.288, "highest_NQR_line_MHz": 0.216}, "N2": {"Vzz_1e21_V_per_m2": 2.11, "asymmetry": 0.0, "Vzz_axis": "along c", "isotope": "14N", "quadrupole_coupling_size_MHz": 1.04, "highest_NQR_line_MHz": 0.782}}}, "structure": {"cell": {"a": 3.626, "c": 18.522}, "sites": [["K", "2b", 0, 0, 0.25], ["Ce", "4f", "1/3", "2/3", 0.0816], ["N", "2a", 0, 0, 0], ["N", "4f", "1/3", "2/3", 0.6329]], "relaxed_in": "r²SCAN", "starting_structure": "a guess, made by putting other elements into another crystal's structure, and relaxing or resizing it with learned potentials"}, "ground_state": {"method": "r²SCAN", "program": "dft", "energy_above_hull_meV_per_atom": 0, "magnetic_order": "none"}, "notes_on_the_results": {"notes": ["By Löwdin's projections, N1's p orbital along the axis of Vzz holds 1.36 electrons, and the two across it 1.35 each on average; N2's p orbital along the axis of Vzz holds 1.37 electrons, and the two across it 1.37 each on average. These counts move charge from anions to cations, so they compare only between sites with like neighbours, and to about 0.03 electron. In our tests an imbalance of under 0.2 electron followed the gradient poorly."]}, "run_times": {"this_property": ["r²SCAN single point with electric field gradients (12 atoms, 200 k-points): 26 s on 4 vCPUs (Intel Xeon).", "r²SCAN single point (12 atoms, 200 k-points): 48 s on 4 vCPUs (Intel Xeon).", "Together these used 4.9 vCPU-minutes."]}}